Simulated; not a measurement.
{"title": "Diffusion of Sb through hexagonal MoC, as an interstitial", "series": ["Guests in hexagonal MoC, between the sites", "Sb in conducting carbides, between the sites"], "method": "Plane-wave PAW DFT in our DFT code, in a neutral periodic cell of the ideal crystal, of fixed size, at 0 K, with no zero-point energy or spin–orbit coupling. The learned potentials PET-MAD-S 1.6 and PET-OMat-S 1.0 proposed starting structures, and give none of the values. r²SCAN relaxed them with quicker settings: a 2×2×2 k-mesh, a smearing of 0.2 eV, coarser grids, larger cores for a host's late metals, and plane waves that fade out around 390 eV. r²SCAN's energies are single points at those structures, on a 6×6×6 mesh (interpolated from a coarser one) with that cutoff at 450 eV and a search for lower electronic and magnetic states, and are extrapolated from a smearing of 0.1 eV to none. PBEsol, RPBE and optB86b-vdW gave single points on the coarse mesh, with spin only where r²SCAN has moments and with those structures stretched to each one's own lattice, and take r²SCAN's correction for the mesh.", "search": "As the barrier was high, each potential led a search of its own. In the one that is kept, the potential found 24 forms and tried 269 paths between them. Over both, r²SCAN made 111 relaxations, screened the saddles that could matter by single points, and made 112 climbing-image elastic bands, from bent starts. No saddle's vibrations were calculated. The search lets the guest push out a host atom that stays near, but adds no other defect to the ideal crystal. This is diffusion through the perfect lattice, while in a real film grain boundaries are often much faster.", "definitions": "The migration barrier is the highest saddle of the lowest path found on which the guest can travel without end, over the defect's lowest form. The highest saddle over the guest's own element is the solution energy plus the barrier. The guest comes from rhombohedral Sb. The host's formation energy takes its carbon from diamond. A relaxation volume is by how much the defect would swell the crystal at a fixed shape (which the bulk modulus also assumes), and directions are on the conventional cell's three axes.", "known_errors": "Interstitials' barriers in compounds haven't been checked against measurements. In tests, a final mesh 1.6 times as dense moved 9 barriers by 0.01 eV on average (0.4% of their size, and 0.03 eV at most), and 21 vacancies' formation energies by 0.03 eV on average (1.4% of their size, and 0.13 eV at most). Cells of twice the size moved 14 barriers by 0.09 eV on average (3.0% of their size, and 0.39 eV at most), and 12 vacancies' formation energies by 0.07 eV on average (2.3% of their size, and 0.29 eV at most). VASP in our DFT code's place moved 7 barriers by 0.01 eV on average (0.3% of their size, and 0.02 eV at most), and 4 vacancies' formation energies by 0.01 eV on average (0.3% of their size, and 0.02 eV at most). The search can miss a lower path or form. Of 53 routes that a test searched again, twice as hard and with other potentials, 4 ended with a saddle or a resting form over 0.1 eV lower, and 2 with one that much higher, by up to 23% of the barrier. ", "host": {"name": "hexagonal MoC", "structure": "WC type", "space_group": "P-6m2 (187)", "r²SCAN lattice constants, Å": [2.912, 2.912, 2.817], "r²SCAN bulk modulus, GPa": 365, "supercell": "128 sites, at least 11.27 Å from their images", "formation energy, eV per atom": {"r²SCAN": -0.21, "PBEsol": -0.23, "RPBE": -0.18, "optB86b-vdW": -0.23}, "r²SCAN mean Bader charges, e": {"Mo": 1.34, "C": -1.34}, "r²SCAN chemical potentials, in eV from the pure elements'": {"Mo-rich": {"Mo": 0.0, "C": -0.43}, "C-rich": {"Mo": -0.43, "C": 0.0}}}, "values": {"migration barrier, eV": {"r²SCAN": 4.43, "PBEsol": 4.81, "RPBE": 4.4, "optB86b-vdW": 4.54}, "solution energy, eV": {"r²SCAN": 10.81, "PBEsol": 10.32, "RPBE": 10.46, "optB86b-vdW": 10.51}, "highest saddle over the guest's own element, eV": {"r²SCAN": 15.24, "PBEsol": 15.12, "RPBE": 14.86, "optB86b-vdW": 15.04}, "directions": "That barrier is for travel within the (0 0 1) plane or any equivalent.", "migration barrier in all three dimensions (an upper bound), eV": {"r²SCAN": 5.15, "PBEsol": 5.69, "RPBE": 5.09, "optB86b-vdW": 5.32}, "with the guest never resting on a host atom's site": {"lowest such form over the lowest of all, eV": {"r²SCAN": 3.09, "PBEsol": 3.24, "RPBE": 3.0, "optB86b-vdW": 3.13}, "migration barrier from that form, eV": {"r²SCAN": 3.83, "PBEsol": 4.15, "RPBE": 3.71, "optB86b-vdW": 3.87}}, "agreement": "r²SCAN, PBEsol, RPBE and optB86b-vdW put the migration barrier from 4.40 to 4.81 eV, a spread of 9% of r²SCAN's value."}, "rates": {"about": "Each is log₁₀ of a rate in s⁻¹, as ν exp(−E/kT) with that functional's energy. ν is 4.5 THz, the frequency in a sine-shaped well of the limiting hop's r²SCAN height, length and mass. That leaves out the entropy and the number of equivalent hops, which can add two or more decades, and an error of 0.1 eV is 0.75 decades at 400 °C.", "one interstitial's passages over the highest saddle": {"100 °C": {"r²SCAN": -47.2, "PBEsol": -52.2, "RPBE": -46.8, "optB86b-vdW": -48.6}, "400 °C": {"r²SCAN": -20.5, "PBEsol": -23.3, "RPBE": -20.3, "optB86b-vdW": -21.3}, "800 °C": {"r²SCAN": -8.2, "PBEsol": -9.9, "RPBE": -8.0, "optB86b-vdW": -8.7}}}, "the lowest form, in r²SCAN": {"form": "The guest is on a site of C, 0.01 Å from its centre. An atom of C (4.4 Å from the guest) lies off the sites, 1.58 Å from an atom of C.", "guest's nearest atoms' distances, Å": {"Mo": [2.42, 2.42, 2.42, 2.42, 2.42, 2.42], "C": [2.85, 2.85, 2.93, 2.95, 2.96, 2.96, 2.97, 3.0]}, "guest's Bader charge, e": -0.02, "guest's Bader volume, Å³": 15.1, "guest's moment, μB": 0.0, "relaxation volume, Å³": 23.4, "atoms around the guest (x y z from it, Å)": "Mo -1.63 0.93 1.52; Mo -1.63 0.93 -1.53; Mo 1.62 0.93 1.54; Mo 1.62 0.93 -1.54; Mo -0.01 -1.88 1.52; Mo -0.01 -1.88 -1.52; C -0.01 -0.01 2.85; C -0.01 -0.01 -2.85; C 1.49 2.53 0.00; C -1.50 2.53 0.00; C 1.44 -2.59 0.00; C -1.47 -2.57 0.00; C -2.97 0.01 0.00; C 3.00 -0.04 0.00"}, "the highest saddle, in r²SCAN": {"on a hop in which": "the guest moves 2.47 Å, an atom of C moves 1.87 Å and an atom of C moves 1.87 Å", "guest's nearest atoms' distances, Å": {"C": [2.0, 2.0, 2.01], "Mo": [2.4, 2.4, 2.43, 2.43, 2.44, 2.44]}, "guest's Bader charge, e": 0.66, "guest's Bader volume, Å³": 11.9, "guest's moment, μB": 0.0, "relaxation volume, Å³": 27.4, "atoms around the guest (x y z from it, Å)": "C 1.82 0.83 0.00; C -1.87 0.70 0.00; C 0.03 -2.01 0.00; Mo 0.04 1.82 1.56; Mo 0.04 1.82 -1.56; Mo -1.60 -1.02 -1.52; Mo -1.60 -1.02 1.52; Mo 1.64 -0.99 -1.51; Mo 1.64 -0.99 1.51; C -1.46 0.80 -2.84; C -1.46 0.80 2.84; C 1.52 0.80 2.85; C 1.52 0.80 -2.85; C 0.03 3.35 0.00; C 0.02 -1.77 2.84; C 0.02 -1.77 -2.84; C -2.96 -1.80 0.00; C 3.00 -1.78 0.00"}, "path": {"about": "Energies here are r²SCAN's with the quicker settings, over form A, which is the lowest with the final ones. These hops can be repeated without end, and each round advances the guest by 2.91 Å along [1 1 0] on average.", "forms": {"A": {"energy, eV": 0.0, "form": "The guest is on a site of C, 0.01 Å from its centre. An atom of C (4.4 Å from the guest) lies off the sites, 1.58 Å from an atom of C."}, "B": {"energy, eV": 0.26, "form": "The guest is on a site of C, 0.01 Å from its centre. An atom of C (3.3 Å from the guest) lies off the sites, 1.58 Å from an atom of C."}, "C": {"energy, eV": 0.4, "form": "The guest is on a site of C, 0.1 Å from its centre. Empty or shared site: C (2.7 Å from the guest). An atom of C (2.8 Å from the guest) lies off the sites, 1.3 Å from an atom of C. An atom of C (2.8 Å from the guest) lies off the sites, 1.3 Å from an atom of C."}, "D": {"energy, eV": 0.98, "form": "The guest is on a site of C, 0.24 Å from its centre. An atom of C (2.2 Å from the guest) lies off the sites, 1.54 Å from an atom of C."}}, "hops": [{"from": "B", "to": "C", "in which": "an atom of C moves 1.03 Å", "top, eV": 0.98}, {"from": "C", "to": "B", "in which": "an atom of C moves 1.03 Å", "top, eV": 0.98}, {"from": "B", "to": "D", "in which": "an atom of C moves 2.83 Å", "top, eV": 2.59}, {"from": "D", "to": "D", "in which": "the guest moves 2.47 Å, an atom of C moves 1.87 Å and an atom of C moves 1.87 Å", "top, eV": 4.39}, {"from": "D", "to": "B", "in which": "an atom of C moves 2.83 Å", "top, eV": 2.59}]}, "run_times": ["r²SCAN relaxation of the perfect supercell, in our DFT code (128 atoms): 54 s on 16 vCPUs (AMD EPYC).", "r²SCAN single points at the full cutoff, on the fine mesh with a search for lower electronic states, and on the coarse mesh, in our DFT code (128 atoms): 450 s on 16 vCPUs (AMD EPYC).", "single points in PBEsol, RPBE, optB86b-vdW, in our DFT code (128 atoms): 96 s on 8 vCPUs (AMD EPYC).", "relaxations of a reference crystal or molecule in each functional, in our DFT code, 8 runs (1 to 8 atoms): 5 to 57 s each on 8 vCPUs (AMD EPYC).", "a search for forms and paths with the learned potential PET-OMat-S 1.0, which only proposes structures (129 atoms): 3,533 s on 8 vCPUs (AMD EPYC).", "a stretch of the search for the lowest path, which is many r²SCAN relaxations and elastic bands, in our DFT code, 2 runs (129 atoms): 863 to 2,089 s each on one H100.", "a search for forms and paths with the learned potential PET-MAD-S 1.6, which only proposes structures (129 atoms): 12,601 s on 8 vCPUs (AMD EPYC).", "r²SCAN single points at the full cutoff, on the fine mesh with a search for lower electronic states, and on the coarse mesh, in our DFT code, 6 runs (129 atoms): 29 to 46 s each on one H100.", "single points in PBEsol, RPBE, optB86b-vdW, in our DFT code (129 atoms): 34 s on one H100."]}